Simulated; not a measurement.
{"formula": "C", "space_group": "Fd-3m", "property": "a dopant's or impurity's charge states, levels and formation energy", "of": {"defect": "H on C's site"}, "series": ["Guests on C's site in C (Fd-3m)", "H on C's site in different crystals"], "results": {"r²SCAN": {"method": {"name": "r²SCAN supercell at one k-point, searched from several starting structures in PBEsol, corrected for its size, and set against HSE06's band edges, with the energies of the states that are stable or nearly so from a larger supercell of 280 atoms", "program": "VASP 6.6.1 for the supercells and the alignment of the band edges, and our DFT code for the host's permittivities, gap in HSE06 and competing phases, with our own scripts for the search, the relaxations and the size correction", "known_error": "As it's run here, 16 levels of single donors were 0.12 eV from measured ones on average, or 39% of their mean depth. It gave no value for 4 more, which may be the harder ones. The tests of the method as it's run here weren't blind: the calculation, and our rules for which values count, were refined after results on those cases had been seen, though nothing was fitted to them. With earlier builds and no larger supercell, a blind test missed our pass mark on 20 donors, whose depths were 0.15 eV from measured ones on average (75% of the mean depth). Formation energies were checked only for 8 interstitial 3d metals in Si, and were 0.43 eV (16%) from measured ones on average, and mostly too low.", "formation_energies": "They are VASP's, all raised by 0.04 eV, which is our DFT code's difference from it on single points at a charge of −1, each with its own elements. That is because VASP's PAW files here are lighter."}, "values": {"host_band_gap_in_HSE06_eV": 5.3, "stable_charges": [1, 0, -1, -2], "transition_levels": [{"charges": "+1/0", "above_valence_band_eV": 0.69, "below_conduction_band_eV": 4.61}, {"charges": "0/-1", "above_valence_band_eV": 2.52, "below_conduction_band_eV": 2.77}, {"charges": "-1/-2", "above_valence_band_eV": 4.5, "below_conduction_band_eV": 0.8}], "formation_energy_with_fermi_level_at_valence_band_top_eV": {"+1": 5.43, "0": 6.12, "-1": 8.65, "-2": 13.14, "-3": 18.8}, "formation_energy_with_fermi_level_in_mid_gap_eV": 6.0, "growth_for_these_energies": {"favours_the_defect": "most", "chemical_potentials_from_elements_at_0_K_eV": {"H": -0.71, "C": 0.12}, "in_equilibrium_with": ["H₂ gas at 1000 K and 1 bar"]}, "unpaired_electrons": {"+1": 0, "0": 1, "-1": 2, "-2": 1}}, "bader_charges": {"method": "Bader's partition of r²SCAN's density in our DFT code, on VASP's structures and spins, in units of e. They are usually much smaller than formal charges.", "by_the_cell's_charge": {"+1": {"guest": 0.06, "atom_that_it_replaces": 0.0, "nearest_neighbours": [{"element": "C", "count": 1, "mean_charge": -0.05, "in_the_perfect_crystal": 0.0}]}, "0": {"guest": 0.08, "atom_that_it_replaces": 0.0, "nearest_neighbours": [{"element": "C", "count": 1, "mean_charge": -0.04, "in_the_perfect_crystal": 0.0}]}, "−1": {"guest": 0.16, "atom_that_it_replaces": 0.0, "nearest_neighbours": [{"element": "C", "count": 1, "mean_charge": -0.08, "in_the_perfect_crystal": 0.0}]}, "−2": {"guest": 0.25, "atom_that_it_replaces": 0.0, "nearest_neighbours": [{"element": "C", "count": 1, "mean_charge": -0.11, "in_the_perfect_crystal": 0.0}]}}}, "second_code": {"method": "Our DFT code repeated the stable states in r²SCAN as single points on VASP's structures and spins, with its own PAW files and its own energies of the elements. It then searched each for a lower electronic state, with the spin free and the atoms held. The structures, the band edges, any change in a larger supercell and any hydrogen-like estimate are taken from the first calculation, so those aren't checked.", "levels_above_valence_band": {"(+1/0)": {"VASP_eV": 0.69, "dft_eV": 0.76, "difference_as_percent_of_the_gap": 1.3}, "(0/−1)": {"VASP_eV": 2.52, "dft_eV": 2.51, "difference_as_percent_of_the_gap": -0.2}, "(−1/−2)": {"VASP_eV": 4.5, "dft_eV": 4.5, "difference_as_percent_of_the_gap": 0.2}}, "formation_energy_from_the_elements_in_mid_gap": {"VASP_eV": 5.13, "dft_eV": 5.17, "difference_as_percent": 0.8}, "search_by_charge": {"+1": "It found no state more than 0.05 eV lower.", "0": "It found no state more than 0.05 eV lower.", "−1": "It found no state more than 0.05 eV lower.", "−2": "It found no state more than 0.05 eV lower."}}, "g0w0": {"method": "Our DFT code ran G₀W₀ from r²SCAN, without spin–orbit coupling, on the host's own cell, with a k-mesh of 6×6×6, and on the defect's closed shells, with the supercell's 128 sites and one k-point. A closed shell's quasiparticle gives the level with the atoms held, and our own code corrects that for the cell's size, taking its charge as a point. VASP's energy of the relaxation that follows is added where an electron leaves, and subtracted where one arrives. A level that takes several electrons at once is the mean of its steps. These levels weren't converged in the cell's size or checked against measurements, and a d or f level can depend strongly on the functional from which G₀W₀ starts.", "host's_gap_eV": 5.78, "levels": {"(+1/0)": {"r²SCAN's_level_as_percent_of_HSE06's_gap": 13, "G₀W₀'s_level_above_its_valence_band_eV": 1.22, "as_percent_of_its_gap": 21, "steps": [{"from_charge": 1, "to_charge": 0, "G₀W₀'s_level_with_the_atoms_held_eV": 1.48, "r²SCAN's_relaxation_energy_eV": 0.14, "change_in_a_larger_supercell_eV": -0.12}]}}}}, "HSE06": {"method": {"name": "HSE06 supercell at one k-point, with the atoms relaxed from where r²SCAN left them after a search in PBEsol, and corrected for its size, with r²SCAN's changes of energy in a larger supercell of 280 atoms", "program": "Our DFT code, after the semilocal runs in VASP 6.6.1, with our own scripts for the search, the relaxations and the size correction", "known_error": "As it's run here, 19 levels of single donors were 0.10 eV from measured ones on average, or 32% of their mean depth. It gave no value for 1 more, which may be the harder ones. The tests of the method as it's run here weren't blind: the calculation, and our rules for which values count, were refined after results on those cases had been seen, though nothing was fitted to them. With an earlier build of VASP, no larger supercell and the atoms held, a blind test missed our pass mark on 20 donors, whose depths were 0.13 eV from measured ones on average (59% of the mean depth)."}, "values": {"host_band_gap_eV": 5.3, "stable_charges": [1, 0, -1, -2], "transition_levels": [{"charges": "+1/0", "above_valence_band_eV": 0.55, "below_conduction_band_eV": 4.75}, {"charges": "0/-1", "above_valence_band_eV": 2.37, "below_conduction_band_eV": 2.93}, {"charges": "-1/-2", "above_valence_band_eV": 4.46, "below_conduction_band_eV": 0.84}], "capture_of_a_carrier": {"charge_before": 0, "captures": "electron", "zero_phonon_line_eV": 2.93, "relaxation_energy_eV": 0.12, "mean_phonon_energy_meV": 119, "huang_rhys_factor": 1.0, "classical_barrier_to_nonradiative_capture_eV": 17.1, "emission_peak_if_radiative_eV": 2.81, "emission_width_at_300_K_eV": 0.28}}, "second_code": {"method": "For a random sample, VASP repeated this study in HSE06 with its own PAW files, from the same structures of r²SCAN's, which it relaxed. It shares the host's gap, the step from the supercell's k-point to the valence-band top, the permittivity and r²SCAN's changes in a larger supercell. It tried only the spins that r²SCAN had, and made no search for a lower state.", "levels_above_valence_band": {"(+1/0)": {"dft_eV": 0.55, "VASP_eV": 0.56, "difference_as_percent_of_the_gap": 0.1}, "(0/−1)": {"dft_eV": 2.37, "VASP_eV": 2.38, "difference_as_percent_of_the_gap": 0.1}, "(−1/−2)": {"dft_eV": 4.46, "VASP_eV": 4.47, "difference_as_percent_of_the_gap": 0.2}}, "formation_energy_from_the_elements_in_mid_gap": {"dft_eV": 5.55, "VASP_eV": 5.55, "difference_as_percent": 0.0}}}, "DD-RSH-CAM": {"method": {"name": "DD-RSH-CAM supercell at one k-point, with the atoms relaxed from where r²SCAN left them after a search in PBEsol, and corrected for its size, with r²SCAN's changes of energy in a larger supercell of 280 atoms", "program": "Our DFT code, after the semilocal runs in VASP 6.6.1, with our own scripts for the search, the relaxations and the size correction", "known_error": "As it's run here, 20 levels of single donors were 0.15 eV from measured ones on average, or 50% of their mean depth, and mostly too deep. The tests of the method as it's run here weren't blind: the calculation, and our rules for which values count, were refined after results on those cases had been seen, though nothing was fitted to them. With an earlier build of VASP, no larger supercell and the atoms held, a blind test missed our pass mark on 17 donors, whose depths were 0.19 eV from measured ones on average (79% of the mean depth)."}, "values": {"host_band_gap_eV": 5.56, "stable_charges": [1, 0, -1, -2], "transition_levels": [{"charges": "+1/0", "above_valence_band_eV": 0.74, "below_conduction_band_eV": 4.82}, {"charges": "0/-1", "above_valence_band_eV": 2.56, "below_conduction_band_eV": 3.0}, {"charges": "-1/-2", "above_valence_band_eV": 4.66, "below_conduction_band_eV": 0.9}], "capture_of_a_carrier": {"charge_before": 0, "captures": "electron", "zero_phonon_line_eV": 3.0, "relaxation_energy_eV": 0.12, "mean_phonon_energy_meV": 120, "huang_rhys_factor": 1.0, "classical_barrier_to_nonradiative_capture_eV": 17.4, "emission_peak_if_radiative_eV": 2.88, "emission_width_at_300_K_eV": 0.29}}, "second_code": {"method": "For a random sample, VASP repeated this study in DD-RSH-CAM with its own PAW files, from the same structures of r²SCAN's, which it relaxed. It shares the host's gap, the step from the supercell's k-point to the valence-band top, the permittivity and r²SCAN's changes in a larger supercell. It tried only the spins that r²SCAN had, and made no search for a lower state.", "levels_above_valence_band": {"(+1/0)": {"dft_eV": 0.74, "VASP_eV": 0.67, "difference_as_percent_of_the_gap": -1.2}, "(0/−1)": {"dft_eV": 2.56, "VASP_eV": 2.57, "difference_as_percent_of_the_gap": 0.2}, "(−1/−2)": {"dft_eV": 4.66, "VASP_eV": 4.67, "difference_as_percent_of_the_gap": 0.2}}}}}, "formation_energy_from_the_elements_in_mid_gap": {"about": "The guest comes from its element at 0 K, and any atom that it replaces returns to its own, so no compound limits their chemical potentials. The Fermi level is in the middle of HSE06's gap, and each method has its own lowest charge there. The elements have r²SCAN's structures and magnetic orders in each method, but for weak moments and moves worth under 0.05 eV, and any change that r²SCAN found in a larger supercell is added in each. Unless it's noted otherwise, the r²SCAN and rev-vdW-DF2 values are VASP's, shifted by our DFT code's difference from it on single points in r²SCAN. The HSE06 value comes from the same code and supercells as its levels, with no dispersion forces. The rev-vdW-DF2 value comes from single points in VASP on r²SCAN's structures and spins, at each charge within 0.5 eV of the lowest in r²SCAN. HSE06's and rev-vdW-DF2's formation energies haven't been checked against measurements.", "r²SCAN": {"program": "VASP, shifted towards our DFT code", "charge": -1, "energy_eV": 5.17}, "HSE06": {"program": "our DFT code", "charge": -1, "energy_eV": 5.55, "by_charge_with_fermi_level_at_valence_band_top_eV": {"+1": 5.28, "0": 5.83, "−1": 8.2, "−2": 12.66}}, "rev-vdW-DF2": {"program": "VASP, shifted towards our DFT code", "charge": -1, "energy_eV": 5.31}, "agreement": {"on_the_sign": "they agree", "spread_eV": 0.38, "spread_as_percent_of_the_mean_size": 7}}, "explaining_quantities": {"about": "These are for the first supercell, and the charges that came out stable, except those whose energy is only an estimate. Each functional relaxes from the last one's structure, and stops once it's predicted to gain under 8 meV more (16 in r²SCAN, after its first step), so distances may be a few hundredths of an Å off its own minimum, or still the last one's. One k-point can split bonds that should be equal, by as much as 6% for a soft centre in a narrow gap, and so a splitting of that size doesn't show a real distortion. A guest's move off its site may be false too. Orbitals are Kohn–Sham ones at the supercell's one k-point, which misses the band edges, and count from that functional's own valence-band top with no correction for the cell's charge, so they aren't transition levels. The nearest atoms needn't all be bonded.", "host_band_edges_on_r²SCAN's_structure_with_the_mean_potentials_aligned": {"r²SCAN": {"valence_band_top_eV": 0.0, "conduction_band_bottom_eV": 4.33}, "HSE06": {"valence_band_top_eV": -0.6, "conduction_band_bottom_eV": 4.7}}, "host_static_permittivity_in_r²SCAN_principal_values": [5.8, 5.8, 5.8], "r²SCAN": {"moments_and_shares": "within VASP's atomic spheres", "nearest_atoms_of_the_replaced_atom_Å": {"C": [1.54, 1.54, 1.54, 1.54]}, "by_charge": {"+1": {"no_atom_moved_in_this_functional": true, "nearest_atoms_Å": {"C": [1.07, 1.98, 1.98, 2.01]}, "guest_off_its_site_Å": 0.61, "largest_move_of_a_host_atom_Å": 0.16, "the_cell's_moment_μB": 0, "highest_filled_orbital": {"eV": -0.43, "percent_on_the_guest": 5}, "lowest_empty_orbital": {"eV": 0.98, "percent_on_the_guest": 0}}, "0": {"nearest_atoms_Å": {"C": [1.07, 1.95, 1.96, 1.98]}, "guest_off_its_site_Å": 0.58, "largest_move_of_a_host_atom_Å": 0.16, "the_cell's_moment_μB": 1, "moment_on_the_guest_μB": 0.0, "highest_filled_orbital": {"eV": 0.44, "percent_on_the_guest": 1}, "lowest_empty_orbital": {"eV": 2.09, "percent_on_the_guest": 1}}, "-1": {"nearest_atoms_Å": {"C": [1.08, 1.92, 1.93, 1.93]}, "guest_off_its_site_Å": 0.58, "largest_move_of_a_host_atom_Å": 0.12, "the_cell's_moment_μB": 2, "moment_on_the_guest_μB": 0.0, "highest_filled_orbital": {"eV": 1.36, "percent_on_the_guest": 0}, "lowest_empty_orbital": {"eV": 3.06, "percent_on_the_guest": 1}}, "-2": {"no_atom_moved_in_this_functional": true, "nearest_atoms_Å": {"C": [1.13, 1.75, 1.94, 1.95]}, "guest_off_its_site_Å": 0.53, "largest_move_of_a_host_atom_Å": 0.11, "the_cell's_moment_μB": 1, "moment_on_the_guest_μB": 0.0, "highest_filled_orbital": {"eV": 2.92, "percent_on_the_guest": 1}, "lowest_empty_orbital": {"eV": 3.58, "percent_on_the_guest": 0}}}}, "HSE06": {"moments_and_shares": "Hirshfeld's and Voronoi's, in our DFT code", "nearest_atoms_of_the_replaced_atom_Å": {"C": [1.54, 1.54, 1.54, 1.54]}, "by_charge": {"+1": {"nearest_atoms_Å": {"C": [1.06, 2.0, 2.01, 2.03]}, "guest_off_its_site_Å": 0.63, "largest_move_of_a_host_atom_Å": 0.17, "the_cell's_moment_μB": 0, "highest_filled_orbital": {"eV": -0.29, "percent_on_the_guest": 8}, "lowest_empty_orbital": {"eV": 1.76, "percent_on_the_guest": 4}}, "0": {"nearest_atoms_Å": {"C": [1.07, 1.96, 1.97, 1.99]}, "guest_off_its_site_Å": 0.59, "largest_move_of_a_host_atom_Å": 0.16, "the_cell's_moment_μB": 1, "moment_on_the_guest_μB": 0.03, "highest_filled_orbital": {"eV": 0.53, "percent_on_the_guest": 4}, "lowest_empty_orbital": {"eV": 2.77, "percent_on_the_guest": 7}}, "-1": {"nearest_atoms_Å": {"C": [1.08, 1.94, 1.94, 1.94]}, "guest_off_its_site_Å": 0.59, "largest_move_of_a_host_atom_Å": 0.13, "the_cell's_moment_μB": 2, "moment_on_the_guest_μB": 0.04, "highest_filled_orbital": {"eV": 1.45, "percent_on_the_guest": 4}, "lowest_empty_orbital": {"eV": 3.87, "percent_on_the_guest": 6}}, "-2": {"nearest_atoms_Å": {"C": [1.12, 1.77, 1.96, 1.97]}, "guest_off_its_site_Å": 0.55, "largest_move_of_a_host_atom_Å": 0.11, "the_cell's_moment_μB": 1, "moment_on_the_guest_μB": 0.02, "highest_filled_orbital": {"eV": 3.15, "percent_on_the_guest": 7}, "lowest_empty_orbital": {"eV": 4.42, "percent_on_the_guest": 5}}}}, "DD-RSH-CAM": {"moments_and_shares": "Hirshfeld's and Voronoi's, in our DFT code", "nearest_atoms_of_the_replaced_atom_Å": {"C": [1.54, 1.54, 1.54, 1.54]}, "by_charge": {"+1": {"nearest_atoms_Å": {"C": [1.06, 2.01, 2.01, 2.03]}, "guest_off_its_site_Å": 0.63, "largest_move_of_a_host_atom_Å": 0.17, "the_cell's_moment_μB": 0, "highest_filled_orbital": {"eV": -0.29, "percent_on_the_guest": 8}, "lowest_empty_orbital": {"eV": 2.17, "percent_on_the_guest": 4}}, "0": {"nearest_atoms_Å": {"C": [1.07, 1.96, 1.97, 1.99]}, "guest_off_its_site_Å": 0.59, "largest_move_of_a_host_atom_Å": 0.16, "the_cell's_moment_μB": 1, "moment_on_the_guest_μB": 0.03, "highest_filled_orbital": {"eV": 0.5, "percent_on_the_guest": 4}, "lowest_empty_orbital": {"eV": 3.16, "percent_on_the_guest": 7}}, "-1": {"nearest_atoms_Å": {"C": [1.07, 1.94, 1.94, 1.94]}, "guest_off_its_site_Å": 0.59, "largest_move_of_a_host_atom_Å": 0.12, "the_cell's_moment_μB": 2, "moment_on_the_guest_μB": 0.04, "highest_filled_orbital": {"eV": 1.4, "percent_on_the_guest": 4}, "lowest_empty_orbital": {"eV": 4.26, "percent_on_the_guest": 6}}, "-2": {"nearest_atoms_Å": {"C": [1.11, 1.76, 1.96, 1.97]}, "guest_off_its_site_Å": 0.55, "largest_move_of_a_host_atom_Å": 0.11, "the_cell's_moment_μB": 1, "moment_on_the_guest_μB": 0.02, "highest_filled_orbital": {"eV": 3.15, "percent_on_the_guest": 7}, "lowest_empty_orbital": {"eV": 4.81, "percent_on_the_guest": 6}}}}}, "structure": {"host": {"relaxed_in": "r²SCAN", "relaxed_by": "our DFT code", "origin_choice": 2, "cell": {"a": 3.56}, "sites": [["C", "8a", 0.125, 0.125, 0.125]], "starting_structure": "a measured one from the Crystallography Open Database"}, "defect_in_r²SCAN": {"supercell_vectors_Å": [[7.119, -7.119, 0.0], [7.119, 0.0, 7.119], [0.0, -7.119, 7.119]], "the_16_nearest_atoms_from_the_guest_by_charge_Å": {"+1": [["C", 0.63, 0.61, -0.61], ["C", -1.32, -1.35, -0.59], ["C", -1.32, 0.59, 1.36], ["C", 0.61, -1.35, 1.35], ["C", -0.31, 1.45, -1.44], ["C", 1.47, -0.34, -1.44], ["C", 1.47, 1.44, 0.34], ["C", -2.09, -0.35, -1.4], ["C", -2.09, 1.4, 0.35], ["C", -0.32, -2.12, -1.4], ["C", -0.32, 1.4, 2.12], ["C", 1.43, -2.12, 0.35], ["C", 1.43, -0.35, 2.12], ["C", -1.21, 0.54, -2.31], ["C", -1.21, 2.31, -0.53], ["C", 0.56, -1.23, -2.31]], "0": [["C", 0.6, -0.64, 0.62], ["C", 0.61, 1.28, -1.33], ["C", -1.36, 1.27, 0.63], ["C", -1.34, -0.64, -1.31], ["C", 1.44, 0.29, 1.47], ["C", 1.44, -1.49, -0.31], ["C", -0.34, -1.48, 1.46], ["C", 1.41, 2.07, -0.33], ["C", -0.36, 2.07, 1.43], ["C", 1.42, 0.3, -2.12], ["C", -0.35, -1.46, -2.1], ["C", -2.13, -1.46, -0.33], ["C", -2.15, 0.31, 1.45], ["C", 2.31, 1.18, 0.56], ["C", 0.53, 1.18, 2.33], ["C", 2.31, -0.59, -1.21]], "-1": [["C", 0.62, -0.63, 0.63], ["C", 0.59, 1.29, -1.29], ["C", -1.3, -0.6, -1.29], ["C", -1.3, 1.3, 0.61], ["C", 1.46, -1.46, -0.31], ["C", 1.46, 0.31, 1.46], ["C", -0.32, -1.46, 1.46], ["C", 1.43, 2.1, -0.34], ["C", 1.43, 0.34, -2.1], ["C", -0.35, -1.43, -2.1], ["C", -0.35, 2.1, 1.43], ["C", -2.11, -1.43, -0.34], ["C", -2.11, 0.34, 1.44], ["C", 2.33, 1.22, 0.56], ["C", 0.55, -2.33, -1.21], ["C", 2.33, -0.56, -1.21]], "-2": [["C", 0.54, -0.7, 0.7], ["C", 0.54, 1.17, -1.19], ["C", -1.39, 1.17, 0.7], ["C", -1.39, -0.7, -1.17], ["C", 1.38, 0.22, 1.55], ["C", 1.38, -1.55, -0.22], ["C", -0.4, -1.54, 1.54], ["C", 1.36, 2.0, -0.26], ["C", 1.36, 0.26, -2.01], ["C", -0.43, 1.99, 1.52], ["C", -0.42, -1.52, -1.99], ["C", 2.26, 1.12, 0.65], ["C", 2.26, -0.65, -1.13], ["C", -2.2, 0.24, 1.53], ["C", -2.19, -1.54, -0.25], ["C", 0.48, 1.11, 2.42]]}}}, "notes": {"on all the methods": ["Charges from +1 to −3 were calculated, in a supercell of 128 atoms whose images lie 10.1 Å apart. There, at one mean-value k-point, away from Γ, VASP relaxed 71 defect structures with PBEsol, and then, with r²SCAN, the best at each charge that the defect held. A relaxation stops, often at its first step in the second functional, once it is predicted to gain under 4 meV more in the first or 8 meV in the second (16 after its first step), and that gain is counted. One that runs out of steps may have up to 50 meV left. The size correction (after Kumagai and Oba) uses a static permittivity of 5.8. Of the structures in PBEsol, 52 began from random distortions, at charges of +1, 0, −1, −2 and −3. Where PBEsol left other forms near the best there, the lowest few were relaxed in r²SCAN too. That stage found no clearly lower state that is counted.", "Only the nearest neighbours are listed, so longer bonds may be left out.", "Every value leaves out spin–orbit coupling, which in r²SCAN hardly changes the host's gap.", "The host was relaxed with its symmetry kept. On a coarser k-mesh that both codes took, VASP's gap with the supercell's PAW files differs from our DFT code's in HSE06 by −0.018 eV (−0.3%), and in DD-RSH-CAM by −0.009 eV (−0.2%).", "DD-RSH-CAM's share of exact exchange comes from the electronic permittivity in r²SCAN, and wasn't made self-consistent. Fitted to the screening in the random-phase approximation on r²SCAN's bands, its inverse range is 1.68 Å⁻¹.", "The search can still miss a lower structure. In 91 settled defects of a random sample, twelve further random starting structures at each charge that they held lowered the least energy at some Fermi level by over 0.1 eV in 11, in r²SCAN's first supercell. The median of those falls was 0.4 eV (17% of the gap), and the largest 1.9 eV. Counting unstable charges too, 27 of 424 states fell by over 0.1 eV. This record's values include no such further random structures.", "To scale any error here, 0.1 eV is 1.9% of this crystal's gap in HSE06. The tests and other runs of ours that the methods' notes cite mostly used earlier builds of the programs."], "on r²SCAN": ["Aligned by the mean electrostatic potential, HSE06's valence-band top lies 0.60 eV below r²SCAN's, and its conduction-band bottom 0.38 eV above r²SCAN's, whose gap is 4.33 eV with the supercell's settings. Unless it is said below, a deep level stays put while those edges move, so its depth changes by that edge's shift.", "With r²SCAN, VASP also relaxed the states that are stable or nearly so in a larger supercell, of 280 atoms whose images lie 12.8 Å apart, and corrected them likewise. That changed their energies by +0.23 eV at +1, +0.11 eV at 0, +0.05 eV at −1 and +0.03 eV at −2. The results include those changes, while the structures and the relaxation that follows a capture are the first cell's. Any other charge takes the change of the nearest one that was repeated. Counting from the valence-band top, the first cell alone gave (+1/0) at 0.82 eV; (0/−1) at 2.58 eV; (−1/−2) at 4.51 eV. A still larger cell might move (+1/0) by up to as much again, either way.", "At a charge of +1, it has 1 C at 1.07 Å, where C had 4 C at 1.54 Å (of which 3 C are now 1.98 to 2.01 Å away), and lies 0.6 Å off the site. At a charge of 0, with one unpaired electron and 67% of the atoms' spin on three C, it has 1 C at 1.07 Å, where C had 4 C at 1.54 Å (of which 3 C are now 1.95 to 1.98 Å away), and lies 0.6 Å off the site. At a charge of −1, with two unpaired electrons and 65% of the atoms' spin on three C, it has 1 C at 1.08 Å, where C had 4 C at 1.54 Å (of which 3 C are now 1.93 Å away), and lies 0.6 Å off the site. At a charge of −2, with one unpaired electron and 65% of the atoms' spin on two C, it has 1 C at 1.13 Å, where C had 4 C at 1.54 Å (of which 3 C are now 1.75 to 1.95 Å away), and lies 0.5 Å off the site.", "That makes the band 0.31 eV wide at half its height in the cold, and 0.31 eV at 300 K. The two states' parabolas cross 12.1 eV up, which is the classical barrier to capture without light. Any error in HSE06's gap passes into these energies. Stiff modes rule the phonons' mean energy, so the Huang–Rhys factor is a lower bound. In our tests of an earlier version of this method in GaN, emission peaks were 0.15 to 0.9 eV too low, or 4 to 26% of its gap.", "H₂ is taken as no richer than at 1000 K and 1 bar, and all else is at 0 K.", "The size correction reaches 3.7 eV in the first supercell, so the energy at a charge of −2 and −3 is less sure. HSE06 often makes so wide a gap too narrow, by a few tenths of an eV or, in the widest, by over 2 eV, so levels may lie further from one edge or both than is given, and one just inside the true gap may be missed. The edges' error also passes into the formation energies of charged states, and of those with a shallow or localised carrier.", "The chemical potentials rest on energies at 0 K in r²SCAN, by our DFT code, of the elements, the host and any competing phases, each relaxed within its symmetry and searched for lower magnetic states in small cells. Those phases were picked from lists of known and predicted crystals by earlier calculations and learned potentials' estimates, so one may have been missed. Unmeasured cells that seem to be only the host with a little of the guest weren't counted.", "Carbon's chemical potential is diamond's own, counted from graphite."], "on HSE06": ["Our DFT code then relaxed the perfect cell and five of the defect's structures in HSE06, on the same lattice. The perfect cell's atoms hardly moved. The valence-band top is the perfect cell's highest level, moved by HSE06's step from its k-point to the true top, and the gap of 5.3 eV is HSE06's by our DFT code.", "At each structure's end our DFT code searched for a lower electronic state, with the net spin free. The atoms were held in that search, so it can miss a state that is lower only once they have moved. For the states that count it found none more than 0.03 eV lower.", "With r²SCAN, VASP also relaxed the states that are stable or nearly so in a larger supercell, of 280 atoms whose images lie 12.8 Å apart, and corrected them likewise. That changed their energies by +0.23 eV at +1, +0.11 eV at 0, +0.05 eV at −1 and +0.03 eV at −2. HSE06 wasn't run in that cell, and its energies at those charges are given the same changes. A still larger cell might move a level by up to as much again, either way. Any other charge takes the change of the nearest one that was repeated.", "As the Fermi level rises through the gap, the defect's charge goes from +1 to 0, then −1, then −2. (+1/0) lies 0.55 eV above the valence-band top and 4.75 eV below the conduction-band bottom. (0/−1) lies 2.37 eV above the valence-band top and 2.93 eV below the conduction-band bottom. (−1/−2) lies 4.46 eV above the valence-band top and 0.84 eV below the conduction-band bottom.", "Counting from the valence-band top, the study from r²SCAN's energies, in the same gap, has (+1/0) at 0.69 eV; (0/−1) at 2.52 eV; (−1/−2) at 4.49 eV.", "At a charge of +1, it has 1 C at 1.06 Å, where C had 4 C at 1.54 Å (of which 3 C are now 2.01 Å away), and lies 0.6 Å off the site. At a charge of 0, with one unpaired electron and 64% of the atoms' spin on three C, it has 1 C at 1.07 Å, where C had 4 C at 1.54 Å (of which 3 C are now 1.96 to 1.99 Å away), and lies 0.6 Å off the site. At a charge of −1, with two unpaired electrons and 62% of the atoms' spin on three C, it has 1 C at 1.08 Å, where C had 4 C at 1.54 Å (of which 3 C are now 1.94 Å away), and lies 0.6 Å off the site. At a charge of −2, with one unpaired electron and 62% of the atoms' spin on two C, it has 1 C at 1.12 Å, where C had 4 C at 1.54 Å (of which 3 C are now 1.77 to 1.97 Å away), and lies 0.6 Å off the site.", "The defect's own relaxation in HSE06 gained 0.01 eV at +1, 0.01 eV at 0, 0.01 eV at −1, 0.01 eV at −2 and 0.01 eV at −3.", "At a charge of 0 the defect can capture an electron from the conduction-band bottom, which frees 2.93 eV. The atoms then move, by 0.3 amu^½ Å in mass-weighted distance, and give 0.12 eV to phonons, so the emission peaks at 2.81 eV. By the forces that set off that motion, the phonons' mean energy is 119 meV, and so the Huang–Rhys factor is 1.0. That makes the band 0.28 eV wide at half its height in the cold, and 0.28 eV at 300 K. The two states' parabolas cross 17.1 eV up, which is the classical barrier to capture without light. Any error in HSE06's gap passes into these energies. Stiff modes rule the phonons' mean energy, so the Huang–Rhys factor is a lower bound. This hybrid's light, as it's calculated here, wasn't checked against measurement.", "HSE06 often makes so wide a gap too narrow, by a few tenths of an eV or, in the widest, by over 2 eV, so levels may lie further from one edge or both than is given, and one just inside the true gap may be missed."], "on DD-RSH-CAM": ["Our DFT code then relaxed the perfect cell and five of the defect's structures in DD-RSH-CAM, on the same lattice. The perfect cell's atoms hardly moved. The valence-band top is the perfect cell's highest level, moved by DD-RSH-CAM's step from its k-point to the true top, and the gap of 5.6 eV is DD-RSH-CAM's by our DFT code. DD-RSH-CAM's share of exact exchange falls from 100% at short range to 17% at long range, which is the inverse of the crystal's electronic permittivity, and is half way between at 0.3 Å.", "At each structure's end our DFT code searched for a lower electronic state, with the net spin free. The atoms were held in that search, so it can miss a state that is lower only once they have moved. For the states that count it found none more than 0.03 eV lower.", "With r²SCAN, VASP also relaxed the states that are stable or nearly so in a larger supercell, of 280 atoms whose images lie 12.8 Å apart, and corrected them likewise. That changed their energies by +0.23 eV at +1, +0.11 eV at 0, +0.05 eV at −1 and +0.03 eV at −2. DD-RSH-CAM wasn't run in that cell, and its energies at those charges are given the same changes. A still larger cell might move a level by up to as much again, either way. Any other charge takes the change of the nearest one that was repeated.", "As the Fermi level rises through the gap, the defect's charge goes from +1 to 0, then −1, then −2. (+1/0) lies 0.74 eV above the valence-band top and 4.82 eV below the conduction-band bottom. (0/−1) lies 2.56 eV above the valence-band top and 3.00 eV below the conduction-band bottom. (−1/−2) lies 4.66 eV above the valence-band top and 0.90 eV below the conduction-band bottom.", "Counting from the valence-band top, the study from r²SCAN's energies, in HSE06's gap of 5.3 eV, has (+1/0) at 0.69 eV; (0/−1) at 2.52 eV; (−1/−2) at 4.49 eV.", "At a charge of +1, it has 1 C at 1.06 Å, where C had 4 C at 1.54 Å (of which 3 C are now 2.02 Å away), and lies 0.6 Å off the site. At a charge of 0, with one unpaired electron and 64% of the atoms' spin on three C, it has 1 C at 1.07 Å, where C had 4 C at 1.54 Å (of which 3 C are now 1.96 to 1.99 Å away), and lies 0.6 Å off the site. At a charge of −1, with two unpaired electrons and 62% of the atoms' spin on three C, it has 1 C at 1.07 Å, where C had 4 C at 1.54 Å (of which 3 C are now 1.94 Å away), and lies 0.6 Å off the site. At a charge of −2, with one unpaired electron and 62% of the atoms' spin on two C, it has 1 C at 1.11 Å, where C had 4 C at 1.54 Å (of which 3 C are now 1.76 to 1.97 Å away), and lies 0.6 Å off the site.", "The defect's own relaxation in DD-RSH-CAM gained 0.01 eV at +1, 0.01 eV at 0, 0.01 eV at −1, 0.01 eV at −2 and 0.01 eV at −3.", "At a charge of 0 the defect can capture an electron from the conduction-band bottom, which frees 3.00 eV. The atoms then move, by 0.3 amu^½ Å in mass-weighted distance, and give 0.12 eV to phonons, so the emission peaks at 2.88 eV. By the forces that set off that motion, the phonons' mean energy is 120 meV, and so the Huang–Rhys factor is 1.0. That makes the band 0.28 eV wide at half its height in the cold, and 0.29 eV at 300 K. The two states' parabolas cross 17.4 eV up, which is the classical barrier to capture without light. Any error in DD-RSH-CAM's gap passes into these energies. Stiff modes rule the phonons' mean energy, so the Huang–Rhys factor is a lower bound. This hybrid's light, as it's calculated here, wasn't checked against measurement."]}, "run_times": ["HSE06 single point, with a search for lower states, in our DFT code (128 atoms): 159 s on 8 vCPUs (AMD EPYC).", "HSE06 relaxation, with a search for lower states, in our DFT code (128 atoms): 83 s on 8 vCPUs (AMD EPYC).", "HSE06 band edges of the host in our DFT code (2 atoms): 4 s on 16 vCPUs (AMD EPYC).", "HSE06 relaxation, with a search for lower states, in our DFT code, 5 runs (128 atoms): 13 to 25 s each on one H200.", "DD-RSH-CAM single point, with a search for lower states, in our DFT code (128 atoms): 253 s on 8 vCPUs (AMD EPYC).", "DD-RSH-CAM relaxation, with a search for lower states, in our DFT code (128 atoms): 114 s on 8 vCPUs (AMD EPYC).", "DD-RSH-CAM band edges of the host in our DFT code (2 atoms): 5 s on 16 vCPUs (AMD EPYC).", "DD-RSH-CAM relaxation, with a search for lower states, in our DFT code, 5 runs (128 atoms): 21 to 42 s each on one H200.", "HSE06 single point, with a search for lower states, in our DFT code (128 atoms): 11 s on one H200.", "DD-RSH-CAM single point, with a search for lower states, in our DFT code (128 atoms): 15 s on one H200.", "HSE06 single point of a reference in our DFT code, 2 runs (2 to 4 atoms): 5 to 26 s each on 8 vCPUs (AMD EPYC).", "r²SCAN single point, with a search for lower states, in our DFT code, 5 runs (128 atoms): 54 to 237 s each on 8 vCPUs (AMD EPYC, Intel Xeon).", "r²SCAN single point of a reference in our DFT code, 2 runs (2 to 4 atoms): 4 s each on 8 vCPUs (AMD EPYC).", "G₀W₀ of the host in our DFT code (2 atoms): 4 s on 32 vCPUs (AMD EPYC).", "G₀W₀ of a doped supercell in our DFT code (128 atoms): 44 s on 16 vCPUs (AMD EPYC)."]}